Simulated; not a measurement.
{"material": "amorphous Zr₀.₈Hf₀.₂O₂ on InAs", "family": "amorphous insulators on silicon, germanium and other cubic channels", "design": {"channel": "InAs", "host": "Zr", "guest": "Hf", "share": 0.2, "nitrogen": 0}, "what": "one cell of amorphous Zr₀.₈Hf₀.₂O₂", "formula": "Hf7Zr28O70", "method": "Quenched from the melt with the learned potential PET-MAD, which also gave the vibrations, and relaxed with its cell in r²SCAN (our DFT code). The gap with vibrations is from one snapshot, so its difference from the gap at rest is noisy. A gap is at Γ. It passes over one filled level for every 20 anions, and up to as many empty ones that are spread over fewer than ten atoms. The optical permittivity is from r²SCAN in VASP.", "check_against_measurements": {"summary": "This method failed its check, against internal photoemission from one group on 12 channels and photoemission from seven groups on silicon. Between channels, a change in the insulator's conduction edge over the channel's valence edge was 0.68 eV off (root mean square), where 0.5 was allowed and predicting no change gives 0.70. A change of insulator was 0.69 eV off for electrons, against 0.64, and 0.87 for holes, against 0.92. Without silica, both were about twice as far off as predicting no change. Against internal photoemission, the conduction edges of insulators other than silica lay 0.5 eV too low on silicon, on average, and 0.5 eV too high on germanium. Barriers for holes were 0.7 eV too high on average, and Al₂O₃'s and HfO₂'s on silicon 0.9 to 2.3 eV too high. Nine of the alloy channels weren't compared, SiGe among them. The channel's gap, which the barrier for electrons subtracts, is unchecked, as are the density, the permittivity and the bonds.", "properties": {}}, "caveats": ["By our own rule, a cell is partly crystallised if its cations' strongest Bragg peak is over half a perfect crystal's. Glassy ones have 0.15 to 0.4 of it, and some lie between.", "The hybrid's gaps of these glasses can miss those of real films by about 2 eV either way. Silica's is 9.9 eV against a measured 8.9 (Afanas'ev and Stesmans, 2000)."], "quench_ps": 14.1, "partly_crystallised": false, "density_g_cm3": 6.187, "optical_permittivity_zz": 4.575, "gap_ev": {"r2scan": 4.41, "hse06": 5.513, "dielectric_dependent_pbe0": 5.979, "dielectric_dependent_pbe0_with_vibrations": 5.743}, "cations": {"Hf": {"anions_around": 6.714, "median_bond_angstrom": 2.111}, "Zr": {"anions_around": 6.821, "median_bond_angstrom": 2.147}}, "largest_force_left_ev_angstrom": 0.023, "structure_from_learned_potential": {"lattice_angstrom": [[10.982, 0.0, 0.0], [0.0, 10.982, 0.0], [0.0, 0.0, 10.982]], "sites_fractional": [["O", 0.241, 0.3292, 0.9946], ["O", 0.6499, 0.4262, 0.86], ["O", 0.2048, 0.5958, 0.0572], ["O", 0.1914, 0.0105, 0.6697], ["O", 0.4669, 0.4807, 0.0398], ["O", 0.5924, 0.8984, 0.235], ["Zr", 0.7872, 0.0022, 0.4751], ["Zr", 0.0631, 0.3835, 0.8382], ["Zr", 0.4096, 0.3024, 0.0692], ["Zr", 0.7849, 0.3397, 0.9557], ["Zr", 0.9343, 0.2672, 0.3554], ["Hf", 0.3553, 0.6423, 0.4816], ["Zr", 0.1162, 0.3002, 0.1245], ["O", 0.9297, 0.4415, 0.4471], ["O", 0.3374, 0.7327, 0.8343], ["O", 0.4772, 0.1692, 0.2059], ["Zr", 0.3235, 0.949, 0.5239], ["O", 0.5583, 0.7054, 0.5271], ["O", 0.9059, 0.8771, 0.8396], ["Zr", 0.321, 0.2789, 0.3679], ["O", 0.3631, 0.7553, 0.1149], ["O", 0.1927, 0.2405, 0.7685], ["Zr", 0.8153, 0.6343, 0.1748], ["Hf", 0.6019, 0.1053, 0.9569], ["O", 0.2275, 0.6496, 0.2973], ["O", 0.6769, 0.3005, 0.6423], ["O", 0.453, 0.9445, 0.8053], ["O", 0.1695, 0.6517, 0.5251], ["O", 0.6245, 0.1005, 0.4087], ["O", 0.9972, 0.0272, 0.9945], ["Zr", 0.7637, 0.6769, 0.5392], ["Zr", 0.6521, 0.8501, 0.0566], ["O", 0.0068, 0.5686, 0.8841], ["Zr", 0.8476, 0.3958, 0.6125], ["O", 0.3615, 0.7895, 0.6067], ["O", 0.9507, 0.7019, 0.4588], ["O", 0.8881, 0.5941, 0.6599], ["O", 0.0658, 0.3893, 0.2737], ["Zr", 0.1811, 0.6485, 0.8769], ["O", 0.2129, 0.4892, 0.7852], ["O", 0.2444, 0.447, 0.449], ["O", 0.8861, 0.2184, 0.5356], ["O", 0.2467, 0.2315, 0.5411], ["Zr", 0.8824, 0.6977, 0.8115], ["O", 0.4905, 0.9755, 0.0509], ["O", 0.3273, 0.0729, 0.3769], ["O", 0.6942, 0.5077, 0.5745], ["Hf", 0.4265, 0.9827, 0.2385], ["O", 0.724, 0.8429, 0.4378], ["O", 0.9984, 0.6377, 0.2185], ["Hf", 0.8088, 0.0182, 0.7708], ["O", 0.9223, 0.9371, 0.5855], ["O", 0.2602, 0.9372, 0.1785], ["Zr", 0.1461, 0.0417, 0.2915], ["O", 0.0809, 0.7713, 0.7486], ["O", 0.7483, 0.1716, 0.8645], ["O", 0.4302, 0.0703, 0.6147], ["O", 0.2503, 0.0196, 0.9068], ["O", 0.4589, 0.6055, 0.3302], ["O", 0.739, 0.6325, 0.3401], ["Zr", 0.0821, 0.9561, 0.848], ["O", 0.4429, 0.1897, 0.9166], ["O", 0.538, 0.762, 0.9372], ["O", 0.7667, 0.6864, 0.9534], ["O", 0.4815, 0.2977, 0.4388], ["O", 0.8793, 0.3752, 0.795], ["Zr", 0.9041, 0.996, 0.1398], ["Zr", 0.5157, 0.7763, 0.7295], ["Zr", 0.0596, 0.8023, 0.5608], ["Zr", 0.6695, 0.1726, 0.2403], ["O", 0.0111, 0.1577, 0.1981], ["O", 0.6936, 0.0467, 0.6312], ["Hf", 0.6093, 0.5818, 0.9638], ["Zr", 0.5623, 0.186, 0.5609], ["O", 0.6291, 0.2631, 0.0582], ["Zr", 0.269, 0.3905, 0.6327], ["O", 0.8362, 0.0775, 0.3125], ["Zr", 0.367, 0.5801, 0.1701], ["O", 0.0375, 0.9008, 0.2276], ["O", 0.0712, 0.146, 0.4256], ["O", 0.0542, 0.3597, 0.6453], ["Hf", 0.5849, 0.7464, 0.3402], ["O", 0.2388, 0.188, 0.2064], ["O", 0.9774, 0.3218, 0.9983], ["Zr", 0.0746, 0.1697, 0.6131], ["O", 0.8226, 0.8231, 0.1377], ["O", 0.7775, 0.3084, 0.2714], ["O", 0.6166, 0.6779, 0.1433], ["O", 0.5438, 0.6029, 0.7854], ["O", 0.9792, 0.0987, 0.7617], ["O", 0.4343, 0.3018, 0.6938], ["Zr", 0.3374, 0.1203, 0.7742], ["O", 0.4179, 0.8531, 0.3823], ["O", 0.761, 0.4874, 0.0687], ["O", 0.721, 0.7668, 0.702], ["Zr", 0.0694, 0.5587, 0.3848], ["Zr", 0.3588, 0.8696, 0.9581], ["Hf", 0.562, 0.446, 0.6901], ["O", 0.7225, 0.0532, 0.1019], ["O", 0.152, 0.8155, 0.9784], ["O", 0.4064, 0.5198, 0.6055], ["O", 0.3343, 0.3968, 0.2176], ["O", 0.1594, 0.9068, 0.4444], ["O", 0.687, 0.9508, 0.8952], ["Zr", 0.1562, 0.7613, 0.1614]]}, "structure_after_r2scan": {"lattice_angstrom": [[10.984, 0.028, 0.132], [0.028, 10.721, -0.015], [0.132, -0.015, 11.225]], "sites_fractional": [["O", 0.234, 0.3292, 0.0136], ["O", 0.6296, 0.4102, 0.8538], ["O", 0.2321, 0.609, 0.0463], ["O", 0.1974, 0.0153, 0.6952], ["O", 0.4646, 0.4741, 0.0494], ["O", 0.5964, 0.8856, 0.2368], ["Zr", 0.7794, 0.0052, 0.4689], ["Zr", 0.0464, 0.3924, 0.8211], ["Zr", 0.3942, 0.2916, 0.0905], ["Zr", 0.773, 0.3226, 0.9356], ["Zr", 0.9221, 0.2601, 0.3381], ["Hf", 0.4104, 0.68, 0.4992], ["Zr", 0.0929, 0.2506, 0.0907], ["O", 0.9245, 0.4236, 0.4392], ["O", 0.3336, 0.7652, 0.8414], ["O", 0.4723, 0.1545, 0.2159], ["Zr", 0.315, 0.9455, 0.5406], ["O", 0.5969, 0.6776, 0.5019], ["O", 0.9039, 0.8894, 0.8755], ["Zr", 0.2884, 0.2776, 0.3719], ["O", 0.3641, 0.7753, 0.1434], ["O", 0.1826, 0.2577, 0.7818], ["Zr", 0.8315, 0.6157, 0.14], ["Hf", 0.5836, 0.093, 0.9417], ["O", 0.2182, 0.6348, 0.2885], ["O", 0.6677, 0.3023, 0.6156], ["O", 0.4538, 0.9814, 0.837], ["O", 0.2377, 0.756, 0.5459], ["O", 0.621, 0.0992, 0.4054], ["O", 0.0144, 0.0673, 0.0073], ["Zr", 0.7802, 0.6995, 0.5526], ["Zr", 0.6545, 0.8425, 0.0571], ["O", 0.0076, 0.5798, 0.8968], ["Zr", 0.8465, 0.3701, 0.5989], ["O", 0.4434, 0.8202, 0.6243], ["O", 0.999, 0.6809, 0.4445], ["O", 0.9293, 0.6521, 0.655], ["O", 0.0361, 0.3748, 0.2307], ["Zr", 0.1897, 0.6588, 0.8795], ["O", 0.1949, 0.5072, 0.7626], ["O", 0.2057, 0.44, 0.455], ["O", 0.8814, 0.1838, 0.5136], ["O", 0.2492, 0.221, 0.5656], ["Zr", 0.8952, 0.7087, 0.8234], ["O", 0.4924, 0.9757, 0.063], ["O", 0.3176, 0.0635, 0.3854], ["O", 0.7296, 0.5217, 0.6088], ["Hf", 0.4213, 0.9623, 0.2495], ["O", 0.7451, 0.8308, 0.4211], ["O", 0.0085, 0.6287, 0.1884], ["Hf", 0.7998, 0.9936, 0.7557], ["O", 0.895, 0.9041, 0.5887], ["O", 0.2501, 0.9515, 0.1809], ["Zr", 0.1412, 0.0379, 0.3075], ["O", 0.0819, 0.7875, 0.765], ["O", 0.7355, 0.1532, 0.8464], ["O", 0.4234, 0.0691, 0.6258], ["O", 0.2429, 0.0384, 0.9227], ["O", 0.4656, 0.6196, 0.3304], ["O", 0.7748, 0.6106, 0.3075], ["Zr", 0.0821, 0.9724, 0.8551], ["O", 0.4338, 0.2033, 0.9256], ["O", 0.5219, 0.7552, 0.9588], ["O", 0.7582, 0.6819, 0.9476], ["O", 0.4473, 0.297, 0.4504], ["O", 0.8629, 0.3938, 0.7825], ["Zr", 0.9083, 0.9839, 0.136], ["Zr", 0.5382, 0.808, 0.7751], ["Zr", 0.0583, 0.7904, 0.5744], ["Zr", 0.6625, 0.1521, 0.2231], ["O", 0.0068, 0.134, 0.2152], ["O", 0.6831, 0.0385, 0.6237], ["Hf", 0.6019, 0.568, 0.961], ["Zr", 0.5445, 0.184, 0.5498], ["O", 0.6271, 0.2426, 0.0527], ["Zr", 0.2712, 0.3963, 0.6293], ["O", 0.8221, 0.0568, 0.2958], ["Zr", 0.3736, 0.5817, 0.179], ["O", 0.0348, 0.8916, 0.2398], ["O", 0.0975, 0.1975, 0.4115], ["O", 0.0335, 0.3398, 0.6398], ["Hf", 0.6261, 0.7184, 0.3208], ["O", 0.234, 0.1952, 0.2067], ["O", 0.9643, 0.317, 0.9721], ["Zr", 0.0797, 0.1522, 0.599], ["O", 0.8293, 0.8094, 0.1257], ["O", 0.7628, 0.2947, 0.2621], ["O", 0.6248, 0.6628, 0.138], ["O", 0.5505, 0.6139, 0.7858], ["O", 0.9693, 0.0832, 0.7446], ["O", 0.4311, 0.3096, 0.7012], ["Zr", 0.3329, 0.1401, 0.7816], ["O", 0.4126, 0.8523, 0.3993], ["O", 0.754, 0.4705, 0.0453], ["O", 0.728, 0.7844, 0.7105], ["Zr", 0.0658, 0.5345, 0.3479], ["Zr", 0.3474, 0.8877, 0.9789], ["Hf", 0.5664, 0.4547, 0.6881], ["O", 0.7308, 0.0328, 0.081], ["O", 0.1453, 0.8249, 0.9884], ["O", 0.4106, 0.5249, 0.602], ["O", 0.3452, 0.4024, 0.2389], ["O", 0.1207, 0.9635, 0.4854], ["O", 0.6659, 0.9261, 0.879], ["Zr", 0.1562, 0.76, 0.1634]]}, "run_times": ["r²SCAN and HSE06 on the channel's crystal in our DFT code (8 atoms): 52 s on 16 vCPUs (AMD EPYC).", "melt, quench and vibrations of the glass with PET-MAD, 6 runs (105 atoms): 776 to 2,480 s each on 4 vCPUs (AMD EPYC, Intel Xeon).", "r²SCAN relaxation of the glass in our DFT code, 6 runs (105 atoms): 126 to 591 s each on 16 vCPUs (AMD EPYC, Intel Xeon).", "levels of the glass in our DFT code, once with HSE06 and twice with dielectric-dependent PBE0, 6 runs (105 atoms): 230 to 538 s each on 16 vCPUs (AMD EPYC, Intel Xeon).", "melt and quench of the insulator on the channel with PET-MAD, 10 runs (250 atoms): 624 to 1,853 s each on 16 vCPUs (AMD EPYC, Intel Xeon).", "r²SCAN relaxation of the stack in our DFT code, 10 runs (250 atoms): 372 to 615 s each on 16 vCPUs (AMD EPYC, Intel Xeon)."]}